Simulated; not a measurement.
{"formula": "TiRuRh6", "space_group": "P4/mmm", "property": "band gap", "method": {"name": "HSE06, without phonons or spin–orbit coupling", "program": "dft", "known_error": "In our tests HSE06 closed several narrow gaps, of up to 0.3 eV, and an optical one of 0.75 eV. A zero can also be false where the real crystal has a lower symmetry."}, "notes": ["The remaining notes are on the crystal's structure and ground state.", "r²SCAN can give a metal moments that are too large, or that the real one lacks, and can choose the wrong order."], "caution": "The crystal's structure or ground state is in some doubt; see the notes after the results.", "structure": {"cell": {"a": 5.388, "c": 3.822}, "sites": [["Ti", "1a", 0, 0, 0], ["Ru", "1c", 0.5, 0.5, 0], ["Rh", "2f", 0, 0.5, 0], ["Rh", "4k", 0.252, 0.252, 0.5]], "relaxed_in": "r²SCAN", "starting_structure": "a calculated one from the Alexandria database"}, "values": {"band_gap_eV": 0.0}, "ground_state": {"method": "r²SCAN", "program": "dft", "energy_above_hull_meV_per_atom": 50, "band_gap_eV": 0.0, "magnetic_order": "ferromagnetic"}, "notes_on_the_results": {"notes": ["Neither spin has a gap at the Fermi level in HSE06.", "The remaining notes are on the crystal's structure and ground state.", "The ground state leaves out spin–orbit coupling, which is strong on Ru, and can change or remove the moments, and with them the order and any gap."]}, "run_times": {"this_property": ["HSE06 single point with band energies (8 atoms, 175 k-points, bands at 13 k-points, spin-polarised): 55 s on 16 vCPUs (AMD EPYC).", "HSE06 single point (8 atoms, 175 k-points, spin-polarised): 26 s on 16 vCPUs (AMD EPYC).", "Together these used 22 vCPU-minutes."]}}